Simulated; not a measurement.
{"formula": "AlPS4", "space_group": "I-4", "property": "Pockels effect", "method": {"name": "r²SCAN perturbation theory for χ⁽²⁾, the Raman tensors, the Born charges and the vibrations at Γ, in a clamped cell at 0 K and at low optical frequency", "program": "The DFT code, with our own scripts for combining those by Veithen, Gonze and Ghosez's formula", "known_error": "In our tests on ten bulk crystals with gaps over 1.5 eV in r²SCAN, a main entry was typically 16% from the measured one and 0.6 to 1.3 times it, but three or four times off against films of AlN and GaN, and other entries were rougher."}, "notes": ["r is in Voigt's notation, with x, y and z along a, b and c. Symmetry gives the entries that aren't listed, and all change sign in the inverted crystal.", "Each largest value is over all polarisations of the light and directions of the field. The field's sense, which isn't given, is the one that makes r positive, and its parts' signs follow that.", "A field E changes the refractive index n by −n³rE/2.", "The remaining notes are on the crystal's structure and ground state.", "The gap in r²SCAN is typically 20 to 30% too narrow, by our tests."], "values": {"largest_r_pm_per_V": 3.23, "largest_n3r_pm_per_V": 33.3, "largest_n3r_over_the_permittivity_along_the_field_pm_per_V": 4.86, "of_the_largest_r": {"light_polarised": "at θ = 54° from z and φ = 40° from x", "field": "at θ = 56° from z and φ = 37° from x", "electrons_part_pm_per_V": 2.72, "ions_part_pm_per_V": 0.51, "clamped_permittivity_along_the_field": 6.98, "vibrations_that_give_most": [{"frequency_cm-1": 110, "part_pm_per_V": 0.44, "kinetic_energy": "94% on S"}, {"frequency_cm-1": 199, "part_pm_per_V": 0.35, "kinetic_energy": "63% on S and 34% on Al"}, {"frequency_cm-1": 388, "part_pm_per_V": -0.14, "kinetic_energy": "62% on S and 38% on Al"}]}, "of_the_largest_n3r_over_the_permittivity": {"light_polarised": "at θ = 50° from z and φ = 41° from x", "field": "at θ = 66° from z and φ = 36° from x", "refractive_index": 2.178, "r_pm_per_V": 3.19, "electrons_part_pm_per_V": 2.67, "ions_part_pm_per_V": 0.52, "clamped_permittivity_along_the_field": 6.8, "vibrations_that_give_most": [{"frequency_cm-1": 110, "part_pm_per_V": 0.5, "kinetic_energy": "94% on S"}, {"frequency_cm-1": 199, "part_pm_per_V": 0.23, "kinetic_energy": "63% on S and 34% on Al"}]}, "r_pm_per_V": {"r41": 2.75, "r63": 2.74, "r51": 0.61, "r13": 0.44}, "electrons_parts_pm_per_V": {"r41": 2.29, "r63": 2.36, "r51": 0.45, "r13": 0.46}, "ions_parts_pm_per_V": {"r41": 0.46, "r63": 0.38, "r51": 0.17, "r13": -0.02}, "refractive_indices_for_light_polarised": {"across c": 2.165, "along c": 2.197}}, "structure": {"cell": {"a": 5.605, "c": 8.714}, "sites": [["Al", "2a", 0, 0, 0], ["P", "2c", 0, 0.5, 0.25], ["S", "8g", 0.221, 0.2802, 0.374]], "relaxed_in": "r²SCAN", "starting_structure": "a calculated one from the Open Quantum Materials Database"}, "ground_state": {"method": "r²SCAN", "program": "dft", "energy_above_hull_meV_per_atom": 15, "magnetic_order": "none"}, "notes_on_the_results": {"notes": ["The electrons' response keeps r²SCAN's own gap, which is about 3.2 eV on its k-mesh, though a mesh can miss the band edges. The cell is clamped, as above its acoustic resonances, so the part that a piezoelectric strain adds is left out.", "The product n³r is largest for about the same light and field as r.", "The remaining notes are on the crystal's structure and ground state.", "The crystal lies 15 meV per atom above another structure of this formula, one from the Materials Project in space group P-42c."]}, "run_times": {"this_property": ["r²SCAN DFPT Raman tensors and χ⁽²⁾ with their ground state (6 atoms, 3×3×3 k-mesh, 4×4×4 k-mesh for the density and further k-points of its own for the field's response): 42 s on 16 vCPUs (Intel Xeon).", "r²SCAN DFPT Γ-point phonons, permittivity and Born charges with their ground state (6 atoms, 4×4×4 k-mesh, further k-points of its own for the field's response): 31 s on 4 vCPUs (Intel Xeon).", "Together these used 13 vCPU-minutes."]}}